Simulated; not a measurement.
{"title": "Electromigration: the electrons' wind on dissolved Ga as it jumps into a vacancy of Ru", "method": "Plane-wave PAW DFT, at 570 eV with a Fermi–Dirac smearing of 0.1 eV and no spin–orbit coupling, in a cell of 72 sites at the cold lattice. r²SCAN relaxed this named jump's ends, from shaken starts, and its path, by a nudged elastic band of five images, and searched its start and top for lower electronic states. Other routes through the crystal weren't searched here. On a spline through that band, and with no further relaxation, 9 images (half of them by symmetry) gave self-consistent Hamiltonians on 6×6×6 k-points, which the program projected on s, p and d orbitals on 2×2×2. The highest energy is that of a parabola through the top three. The wind is from our own script, and not from that program. It sets each Hamiltonian into the infinite crystal, solves for the scattered waves at the Fermi level (broadened by 0.06 eV) to all orders, fills them as a current would with one relaxation time for all, and sums their work on the atom and its yielding neighbours. Between images it interpolates the Hamiltonians by a cubic, and takes more points of that wherever the force peaks. PBEsol, RPBE and LAK take the same path, scaled to each one's own volume of the crystal, and start from the same spin state. This is a jump in the bulk, whereas atoms in a thin line mostly move along its boundaries and faces. LAK's energies aren't given.", "our tests": "From cells of 64 sites to ones of 108 or 125, r²SCAN's K changed by 1 to 11% for the own atoms of Al, Cu and Mo, by 9 µΩ·cm (over half of a value near zero) for Rh's, and by 40% for Ni in NiAl. From about 100 sites to twice as many, it changed by 7% for that jump and by 4% for one of Al in CuAl2. Twice as many images changed it by 2% or less for Mn in Cu and Nb in Al3Nb, by 3 and 12 µΩ·cm (17% and nearly all, of values near zero) for Ir in IrAl and Rh in RhSi, and by 6 to 48% for Co in Cu, Rh, Ir, W and Co2Si, whose electronic state seems to switch on the way. A band of 11 images changed it by at most 5% in five crooked jumps, and twice the broadening raised Mo's by 11%. On unrelaxed jumps in PBEsol, a rough second route through the program's own linear response gave the force at the top within about 15% in Cu and Al and 35% in Mo. The single relaxation time is untested, and matters most where electrons and holes nearly cancel.", "lab check": "This method missed its lab check. Against 14 firmly measured effective charges times resistivities, nearly all in noble or simple metals, the main method had the wrong sign in 1 (sodium, whose cold cell distorted), and erred by a factor of 1.7 on average, with a wrong sign counted as tenfold. Against 14 less certain ones it had the wrong sign in 4, and the factor was 3.3. In transition metals its sign was wrong in 3 of 4. Most measurements include the direct force, and laboratories differ severalfold. We found none for Ru, Mo, Rh, Ir, W or a compound.", "host": {"formula": "Ru", "structure": "hcp", "space group": "P6_3/mmc (194)", "a, b and c in r²SCAN, Å": [2.705, 2.705, 4.264]}, "jump": {"sites": "from the Ru site to another", "length, Å": 2.64, "in units of a, b and c": [0.33, 0.67, 0.5], "its path, in r²SCAN": "With its copies this jump leads through the whole crystal."}, "result": {"about": "K is the current's work over the whole jump, divided by the jump's length, the charge e and the current density. It's negative where the atom is pushed along the electrons' flow, towards the anode, and K over the metal's resistivity is the wind's part of this jump's effective charge Z*. The field's direct force isn't in it. An element's measured Z* combines all the jumps that carry it through the crystal, and a solute's also has the flow of vacancies around it.", "the wind's coefficient K, in µΩ·cm, for a current along the jump": {"r²SCAN": 68, "PBEsol": 68, "RPBE": 70, "LAK": 68}, "K with the Fermi level 0.05 eV lower and higher, in r²SCAN": [70, 67], "direction": "As calculated, with the current along the jump, the wind pushes it against the electrons' flow in each method, and their range is 3% of their mean. K's real sign may be the opposite, since this method often had the wrong sign against the few, uncertain measurements in transition metals.", "K for other currents, over the jump's length in their direction, in r²SCAN": {"along c": 79, "across c": 47}, "the size of its mean force at 10 MA/cm², in r²SCAN, eV/µm": 0.068, "the highest energy over the start, with no current, eV": {"r²SCAN": 0.73, "PBEsol": 0.75, "RPBE": 0.65}, "rates": {"about": "The common logarithm of (kT/h) exp(−E/kT), per second, for this jump once the vacancy is there, with the highest energy as E. The prefactor is assumed, so it may be a power of ten or two off. In our tests, larger cells changed such barriers by up to 7%, or by up to about 2.5 powers of ten at 105 °C.", "105 °C": {"r²SCAN": 3.2, "PBEsol": 2.9, "RPBE": 4.2}, "400 °C": {"r²SCAN": 7.7, "PBEsol": 7.5, "RPBE": 8.3}}}, "along the path, in r²SCAN": {"the atom's progress along the jump at each image, Å": [0.08, 0.38, 0.69, 1.0, 1.32, 1.64, 1.96, 2.26, 2.56], "energy at each image, eV": [0.0, 0.14, 0.42, 0.64, 0.73, 0.64, 0.42, 0.14, 0.0], "K in each stretch between images, µΩ·cm": [146, 96, 43, 12, 12, 43, 96, 146], "its nearest atoms in r²SCAN, Å": {"at the start": ["2 Ru at 2.63", "2 Ru at 2.66", "1 Ru at 2.70", "2 Ru at 2.71", "2 Ru at 2.73", "2 Ru at 2.76"], "at the top": ["4 Ru at 2.43"]}, "the whole defect's resistivity, µΩ·cm per at.%": {"by our script, with Ziman's formula, along the jump": {"at the start": 10.5, "at the middle image": 11.0}, "at the start, as a mean over directions": {"by that formula": 11.8, "by the program's own solver, in r²SCAN": 11.6}}}, "series": ["The electrons' wind on dissolved Ga in conductors for wiring", "The electrons' wind on atoms that jump 2.64 Å into a vacancy of Ru"], "structures, in r²SCAN": {"crystal": {"primitive vectors, Å": [[2.7045, 0.0, 0.0], [-1.3523, 2.3422, 0.0], [0.0, 0.0, 4.2635]], "atoms, Å": ["Ru 0 1.5615 1.0659", "Ru 1.3523 0.7807 3.1976"], "supercell, in primitive vectors": [[2, 4, 0], [-4, -2, 0], [0, 0, 3]]}, "the jump's two sites, Å": [[0.0, 1.5615, 1.0659], [0.0, 3.1229, 3.1976]], "the atom and its nearest at the start, from its first site": ["Ga 0 0.045 0.071", "Ru -1.346 -0.772 2.172", "Ru 1.346 -0.772 2.172", "Ru 1.334 2.347 0.004", "Ru -1.334 2.347 0.004", "Ru 0 1.559 -2.167", "Ru -2.708 0.014 0.015", "Ru 2.708 0.014 0.015", "Ru -1.346 -0.782 -2.156", "Ru 1.346 -0.782 -2.156", "Ru 1.353 -2.362 0", "Ru -1.353 -2.361 0", "Ru 2.697 1.568 2.136", "Ru -2.697 1.568 2.136", "Ru 0 -3.123 2.136", "Ru 2.698 1.562 -2.116", "Ru -2.699 1.562 -2.116", "Ru 0 -3.125 -2.123", "Ru 0 0.032 4.268", "Ru 0 -0.001 -4.256"], "the atom and its nearest at the top, from its first site": ["Ga 0 0.781 1.066", "Ru 1.4 2.415 -0.069", "Ru -1.4 -0.854 2.201", "Ru 1.4 -0.854 2.201", "Ru -1.4 2.415 -0.069", "Ru 2.677 1.547 2.133", "Ru -2.677 0.015 -0.002", "Ru -2.677 1.547 2.133", "Ru 2.677 0.015 -0.002", "Ru 0 1.548 -2.143", "Ru 0 0.013 4.275", "Ru 1.348 -2.337 -0.006", "Ru -1.348 3.898 2.138", "Ru 1.348 3.898 2.138", "Ru -1.348 -2.337 -0.006", "Ru 1.32 2.323 4.262", "Ru -1.32 -0.761 -2.13", "Ru 1.32 -0.761 -2.13", "Ru -1.32 2.322 4.262", "Ru 0 4.68 0.005", "Ru 0 -3.119 2.127"]}, "run_times": ["r²SCAN relaxation of the perfect crystal (2 atoms): 9 s on 8 vCPUs (AMD EPYC).", "r²SCAN relaxations and nudged elastic band in the DFT code (71 atoms): 7,605 s on 16 vCPUs (Intel Xeon Platinum 8488C).", "r²SCAN single points along a jump, with their models in local orbitals, in the DFT code (71 atoms): 3,425 s on 16 vCPUs (Intel Xeon).", "PBEsol stresses of the perfect crystal, for its volume, in the DFT code (2 atoms): 14 s on 8 vCPUs (AMD EPYC).", "PBEsol single points along a jump, with their models in local orbitals, in the DFT code (71 atoms): 2,745 s on 16 vCPUs (Intel Xeon).", "RPBE stresses of the perfect crystal, for its volume, in the DFT code (2 atoms): 15 s on 8 vCPUs (AMD EPYC).", "RPBE single points along a jump, with their models in local orbitals, in the DFT code (71 atoms): 4,397 s on 16 vCPUs (Intel Xeon).", "LAK stresses of the perfect crystal, for its volume, in the DFT code (2 atoms): 19 s on 8 vCPUs (AMD EPYC).", "LAK single points along a jump, with their models in local orbitals, in the DFT code (71 atoms): 2,425 s on 16 vCPUs (Intel Xeon 6975P-C).", "r²SCAN residual resistivity in the DFT code (71 atoms): 334 s on 16 vCPUs (AMD EPYC)."]}